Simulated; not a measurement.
{"series": "F on C's site in different crystals, at a charge of −1, as a scatterer of heat", "what_changes": "the host, in order of its own conductivity", "about": "These values are gathered from the members' own records, and the series may have further members that aren't given here. A pair of members is compared in the methods that have both. The methods disagree on it if two put it in opposite orders, each by more than any stated margin, and it's otherwise too close to tell if one is within that margin. Signs are counted likewise. A percentage is null where the mean size is within the margin. Agreement between methods doesn't show that they're right.", "quantities": [{"quantity": "the thermal resistivity that 1e20 defects per cm³ add at 300 K, in m K/kW", "methods_and_checks": ["Each value is from VASP's force constants in that method, our T-matrix for one defect, and phono3py's Boltzmann equation, with our own sum over the three lowest branches. HSE06 and PBEsol take part of their force constants from r²SCAN, so the three aren't independent. Scattering by free carriers is left out, and for dopants that give them the measured added resistivity is typically four times r²SCAN's. For other impurities r²SCAN's is typically off by a factor of 1.6, either way. Both missed our pass mark of 1.5. Defects nearly always lower the conductivity, so the tally of signs says little here."], "members": [{"member": "4H-SiC", "note": "It's at 2b (0.3333, 0.6667, 0.4381). In r²SCAN the guest has moved 0.8 Å off the site of the C that it replaces, so it isn't a plain substitution.", "r²SCAN": 4.09, "HSE06": 4.01, "PBEsol": 4.79}, {"member": "diamond", "r²SCAN": 1.36, "HSE06": 1.23, "PBEsol": 1.3}], "agreement": {"all methods": {"on_each_member's_sign": {"agree": 2, "disagree": 0}, "on_each_pair's_order": {"agree": 1, "disagree": 0}}, "HSE06 against r²SCAN": {"on_each_member's_sign": {"agree": 2, "disagree": 0}, "on_each_pair's_order": {"agree": 1, "disagree": 0}, "mean_difference": -0.105, "mean_absolute_difference_as_percent_of_the_mean_size": 3.9, "mean_absolute_difference_in_changes_between_members_as_percent_of_their_mean_size": 1.8}, "PBEsol against r²SCAN": {"on_each_member's_sign": {"agree": 2, "disagree": 0}, "on_each_pair's_order": {"agree": 1, "disagree": 0}, "mean_difference": 0.32, "mean_absolute_difference_as_percent_of_the_mean_size": 13.9, "mean_absolute_difference_in_changes_between_members_as_percent_of_their_mean_size": 27.8}}}, {"quantity": "the fall in the conductivity, as a mean over directions, at 300 K with 1e20 defects per cm³, in per cent", "methods_and_checks": ["Each value is from VASP's force constants in that method, our T-matrix for one defect, and phono3py's Boltzmann equation, with our own sum over the three lowest branches. HSE06 and PBEsol take part of their force constants from r²SCAN, so the three aren't independent. Scattering by free carriers is left out, and for dopants that give them the measured added resistivity is typically four times r²SCAN's. For other impurities r²SCAN's is typically off by a factor of 1.6, either way. Both missed our pass mark of 1.5. Defects nearly always lower the conductivity, so the tally of signs says little here."], "members": [{"member": "4H-SiC", "note": "It's at 2b (0.3333, 0.6667, 0.4381). In r²SCAN the guest has moved 0.8 Å off the site of the C that it replaces, so it isn't a plain substitution.", "r²SCAN": 62.7, "HSE06": 64.5, "PBEsol": 66.5}, {"member": "diamond", "r²SCAN": 75.4, "HSE06": 75.6, "PBEsol": 74.4}], "agreement": {"margin": 1.0, "all methods": {"on_each_member's_sign": {"agree": 2, "disagree": 0}, "on_each_pair's_order": {"agree": 1, "disagree": 0}}, "HSE06 against r²SCAN": {"on_each_member's_sign": {"agree": 2, "disagree": 0}, "on_each_pair's_order": {"agree": 1, "disagree": 0}, "mean_difference": 1.0, "mean_absolute_difference_as_percent_of_the_mean_size": 1.4, "mean_absolute_difference_in_changes_between_members_as_percent_of_their_mean_size": 12.6}, "PBEsol against r²SCAN": {"on_each_member's_sign": {"agree": 2, "disagree": 0}, "on_each_pair's_order": {"agree": 1, "disagree": 0}, "mean_difference": 1.4, "mean_absolute_difference_as_percent_of_the_mean_size": 3.5, "mean_absolute_difference_in_changes_between_members_as_percent_of_their_mean_size": 37.8}}}, {"quantity": "the guest's mean stiffness against being moved alone, as a change in per cent from that of the atom that it replaces", "methods_and_checks": ["Each value is from VASP's force constants in that method, our T-matrix for one defect, and phono3py's Boltzmann equation, with our own sum over the three lowest branches. HSE06 and PBEsol take part of their force constants from r²SCAN, so the three aren't independent. Scattering by free carriers is left out, and for dopants that give them the measured added resistivity is typically four times r²SCAN's. For other impurities r²SCAN's is typically off by a factor of 1.6, either way. Both missed our pass mark of 1.5."], "members": [{"member": "4H-SiC", "note": "It's at 2b (0.3333, 0.6667, 0.4381). In r²SCAN the guest has moved 0.8 Å off the site of the C that it replaces, so it isn't a plain substitution.", "r²SCAN": -55.0, "HSE06": -56.0, "PBEsol": -61.0}, {"member": "diamond", "r²SCAN": -53.0, "HSE06": -52.0, "PBEsol": -55.0}], "agreement": {"margin": 2.0, "all methods": {"on_each_member's_sign": {"agree": 2, "disagree": 0}, "on_each_pair's_order": {"agree": 0, "disagree": 0, "too_close_to_tell": 1}}, "HSE06 against r²SCAN": {"on_each_member's_sign": {"agree": 2, "disagree": 0}, "on_each_pair's_order": {"agree": 0, "disagree": 0, "too_close_to_tell": 1}, "mean_difference": 0.0, "mean_absolute_difference_as_percent_of_the_mean_size": 1.9, "mean_absolute_difference_in_changes_between_members_as_percent_of_their_mean_size": null}, "PBEsol against r²SCAN": {"on_each_member's_sign": {"agree": 2, "disagree": 0}, "on_each_pair's_order": {"agree": 0, "disagree": 0, "too_close_to_tell": 1}, "mean_difference": -4.0, "mean_absolute_difference_as_percent_of_the_mean_size": 7.4, "mean_absolute_difference_in_changes_between_members_as_percent_of_their_mean_size": null}}}]}